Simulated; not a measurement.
{"formula": "LiNb3O8", "space_group": "Cm", "property": "piezoelectric response", "method": {"name": "r²SCAN, from the Berry phases and stresses of strained cells, the Born charges and the vibrations at Γ, at 0 K", "program": "dft", "known_error": "In our tests of r²SCAN on three crystals like wurtzite, d₃₃ was 2 to 20% from the measured one, and a soft crystal's coefficients, or those whose electrons' and atoms' parts largely cancel, can be much further off."}, "notes": ["The coefficients are the independent ones of one domain, in Voigt's notation, with x along a and y in the plane of a and b. e is for a held strain, and d for a free crystal. Both change sign in the inverted crystal.", "The remaining notes are on the crystal's structure and ground state.", "The gap in r²SCAN is typically 20 to 30% too narrow, by our tests."], "values": {"largest_longitudinal_e_C_per_m2": 1.88, "largest_longitudinal_d_pC_per_N": 24.0, "largest_shear_d_pC_per_N": 29.0, "size_of_hydrostatic_d_pC_per_N": 3.0, "largest_longitudinal_g_mV_m_per_N": 83.5, "largest_thickness_coupling_k2_percent": 9.0, "largest_shear_thickness_coupling_k2_percent": 12.5, "largest_clamped_film_e31f_C_per_m2": 2.73, "largest_harvesting_figure_GPa": 30.8, "e_C_per_m2": {"e11": 0.36, "e12": 1.19, "e13": -1.05, "e15": 0.42, "e24": 0.32, "e26": -0.19, "e31": 0.22, "e32": -1.37, "e33": 1.12, "e35": -0.75}, "d_pC_per_N": {"d11": 1.1, "d12": 5.7, "d13": -7.9, "d15": 17.7, "d24": 9.2, "d26": -5.0, "d31": 2.4, "d32": -8.1, "d33": 8.5, "d35": -28.9}, "elastic_constants_GPa": {"C11": 216, "C12": 113, "C13": 51.6, "C22": 303, "C23": 57.2, "C33": 197, "C44": 35.5, "C55": 30.7, "C66": 39.9, "C15": -6.3, "C25": -11.4, "C35": 6.9, "C46": 0.9}}, "structure": {"cell": {"a": 12.977, "b": 3.835, "c": 6.747, "beta": 107.84}, "sites": [["Li", "2a", 0, 0, 0], ["Nb", "2a", 0.0806, 0, 0.5609], ["Nb", "2a", 0.2819, 0, 0.0128], ["Nb", "2a", 0.3826, 0, 0.6104], ["O", "2a", 0.0473, 0, 0.2917], ["O", "2a", 0.1336, 0, 0.9101], ["O", "2a", 0.2365, 0, 0.6327], ["O", "2a", 0.3168, 0, 0.3038], ["O", "2a", 0.4239, 0, 0.9029], ["O", "2a", 0.5433, 0, 0.5917], ["O", "2a", 0.8038, 0, 0.9876], ["O", "2a", 0.9201, 0, 0.6017]], "relaxed_in": "r²SCAN", "starting_structure": "a calculated one from the Alexandria database"}, "ground_state": {"method": "r²SCAN", "program": "dft", "energy_above_hull_meV_per_atom": 63, "magnetic_order": "none"}, "notes_on_the_results": {"notes": ["The longitudinal e is largest in size along (x, y, z) = (−0.47, 0.00, 0.88), at +1.88 C/m². Of that, −0.24 comes from the electrons with the atoms held, and +2.12 from the atoms' shifts.", "A plate's most nearly longitudinal thickness vibration has a coupling k² of up to 9.0%, with the plate's normal along (x, y, z) = (−0.53, 0.00, 0.85). Along it, the static permittivity with the cell held is 25.2, and the stiffness against stretching is 159 GPa. A shear thickness vibration's k² is up to 12.5%, with the normal along (x, y, z) = (−0.83, 0.37, 0.42). Its motion is along (x, y, z) = (0.06, −0.47, 0.88), with an e of 1.24 C/m² in size and a stiffness at zero field of 45.4 GPa. The static permittivity along that normal is 26.8.", "In a film that its substrate holds in the plane, the transverse coefficient e₃₁,f, which is the charge on its faces for a stretch in the plane, is up to 2.73 C/m² in size, with the film's normal along (x, y, z) = (−0.38, 0.00, 0.93). With that normal, e₃₁,f is −2.73 C/m² for a stretch along (x, y, z) = (0.00, 1.00, 0.00), against −1.43 for one across that. Of the −2.73, +0.11 comes from the electrons with the atoms held, and −2.84 from the atoms' shifts. The harvesting figure e₃₁,f²/ε is up to 30.8 GPa, with the normal along (x, y, z) = (−0.37, 0.00, 0.93), where the film's relative permittivity is 27.3.", "In size, the largest longitudinal d is 24.0 pC/N, along (x, y, z) = (−0.58, 0.00, 0.81). The largest voltage coefficient g of a plate with electrodes on its faces, which is d over the free crystal's permittivity, both along its normal, is 83.5 mV m/N, along (x, y, z) = (−0.58, 0.00, 0.81). The largest shear coefficient of any cut is 29.0 pC/N in size, with the field along (x, y, z) = (−0.03, 0.00, 1.00), and the shear in a plane that contains the field. The hydrostatic coefficient, which is the polarisation that an equal pressure on all sides gives, is 3.0 pC/N in size.", "The remaining notes are on the crystal's structure and ground state.", "The crystal lies 63 meV per atom above another structure of this formula, a measured one (COD 9015591) in space group P2_1/c."]}, "run_times": {"this_property": ["r²SCAN DFPT Γ-point phonons, permittivity and Born charges with their ground state (12 atoms, 108 k-points, further k-points of its own for the field's response): 56 s on 16 vCPUs (Intel Xeon).", "r²SCAN single point with Berry-phase polarisation, 5 runs (12 atoms, 196 k-points): 15 to 16 s each on 4 vCPUs (AMD EPYC), summing to 76 s.", "r²SCAN single point with Berry-phase polarisation, 4 runs (12 atoms, 196 k-points): 10 to 16 s each on 16 vCPUs, summing to 51 s.", "Together these used 34 vCPU-minutes."]}}